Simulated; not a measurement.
{"step": "Mo(NH2)F* → Mo(HF)(NH)*", "face": "β-Mo₂N(001)", "about": "Part of a network of reactions for the thermal atomic layer deposition of Mo2N on itself. The slab was cut from the crystal at rev-vdW-DF2's lattice (a = 4.244, c = 7.987 Å), and is 10.3 Å thick, with its lowest 67% of atoms held and Mo and N outermost. In rev-vdW-DF2 it had the lowest surface energy of 12 endings with the film's own formula, of 8 low-index faces that aren't polar, each in its smallest cell. In rev-vdW-DF2's tests of this slab with Cl, CO and an adatom, a finer k-mesh than the energies' moved an energy of adsorption by up to 0.03 eV (1.3%), a wider cell (where the site was the same) by 0.01 eV (0.4%), and more held layers by 0.01 eV (0.6%), where the percentages are of those energies' mean size. In rev-vdW-DF2 3.5% of the bulk crystal's phonon modes are imaginary, down to 125i cm⁻¹, so it may distort, though this slab didn't. By that functional's static energies this ending would take up more N wherever the film is stable, so a lone fragment here binds to a face that would probably be partly covered. Vibrations are taken on a rigid slab, so by the reduced mass the stretch of a bond to one of its N, other than H's, can be a quarter or more too low. The film is taken to be this form of the crystal, though it may grow in another, or be amorphous.", "method": "Plane-wave PAW DFT in our DFT code. rev-vdW-DF2 made the structures and vibrations, from starts that learned potentials proposed, and r²SCAN+rVV10, optB88-vdW and RPBE are single points on those structures. optB88-vdW is close kin to rev-vdW-DF2, so their agreement shows little, and RPBE has no dispersion, so it binds large fragments too weakly. A star marks what is adsorbed. Each fragment is alone in its cell on a clean face, where a film that grows is crowded and rough. Energies are electronic, with no zero-point energy unless they say so. The slab is Mo72N36, with its lowest 72 atoms held, in a cell of 1.08 nm² by 27.5 Å, with a dipole correction. Its k-mesh is 2×2 shifted for structures and 3×3 shifted for energies, which are extrapolated from a Gaussian smearing of 0.2 eV. Each energy had a search for lower electronic states. rev-vdW-DF2's also tested for a magnet, and the other methods have spin only where it found one. Wavenumbers are with the slab held still, so by the reduced mass the stretch of a bond to one of its atoms is too low, by up to about half where that atom is much the lighter. Reactants and products are each at their lowest found, and apart, from runs that aren't among those timed here. Atoms count as bonded within 1.22 times the sum of their covalent radii plus 0.1 Å, and hollows of different stacking aren't told apart.", "search": "The learned potential PET-MAD began 18 scans and 40 guesses with the bonds half made, and refined the lowest, which it also tried at 24 other places. Another learned potential climbed from 32 copies of the lowest tops. DFT tried 3 of the lowest paths, and a lower one may exist. Moves between sites and conformers are taken to be faster than the step. One calculator jumped between all these structures, which is the likely cause of any warning on its trajectory's energy.", "known_errors": ["Against 15 barriers of small molecules on Ru, Rh, Ir and NiAl, derived from measurements (three are those of functionals that match molecular beams, one of them RPBE), the mean absolute error was 0.41 eV (46% of the mean size) in rev-vdW-DF2, 0.50 (55%) in r²SCAN+rVV10, 0.35 (39%) in optB88-vdW and 0.16 (18%) in RPBE. On average rev-vdW-DF2 put the 7 from the gas 0.56 eV (77%) too low, the 5 splittings on the surface 0.29 eV (31%) too low and the 3 recombinations 0.28 eV (22%) too high. In rev-vdW-DF2, 29 differences between them of over 0.2 eV (0.87 on average) were 58% off, and 86% had the right sign. So rev-vdW-DF2 missed our pass mark (0.2 eV and 25%, with differences under 50% off and 85% right in sign). RPBE met it. Trends between faces are barely tested. No measured case had a halogen, a precursor or a large ligand, or was on Mo or a silicide.", "In all 26 whole reactions that were checked against tabulated enthalpies (of metal halides, carbonyls and RuO₄), all four methods put the way from the gaseous precursor to the film too far uphill, by a mean 1.6 to 1.9 eV a molecule (47% to 57% of the mean size). Their spread doesn't show this error, and how it's shared among the steps is unknown.", "A random 162 steps were searched again on PET-MAD alone, about three times as hard and from another seed. In rev-vdW-DF2 its top was over 0.1 eV lower (about 14% of a typical barrier) in 24, and that much higher in 11. Only 10 of the lower ones were converged saddles that lead to the products, and those were at most 0.5 eV lower.", "As a test of the program alone, VASP made r²SCAN+rVV10 single points on the same structures for 1099 steps of smaller fragments without spin. Its barriers differed from our DFT code's by a mean 0.004 eV (0.6% of their mean size), and by at most 0.03."], "outcome": "The top is a saddle that was converged on DFT's forces, with a negative curvature along its mode. DFT relaxations from its two sides gave the structures before and after it. Those could stop at 0.05 eV/Å, so either may be a shelf and no true minimum.", "top_above_the_reactants_eV": {"rev-vdW-DF2": 2.43, "r²SCAN+rVV10": 2.57, "optB88-vdW": 2.51, "RPBE": 2.25, "range": "0.32 eV, 13% of their mean size (0.14 eV without RPBE)"}, "reaction_energy_eV": {"rev-vdW-DF2": 2.07, "r²SCAN+rVV10": 2.21, "optB88-vdW": 2.18, "RPBE": 2.08, "range": "0.14 eV, 7% of their mean size (0.14 eV without RPBE)", "signs": "agree"}, "rates": {"about": "By transition-state theory, at kT/h over the highest in free energy of the top and the two sides, with no tunnelling, diffusion or count of equivalent paths. Where two fragments meet, a constant is per site, and is to be multiplied by both coverages. The adsorbate's atoms vibrate harmonically on a rigid slab, with imaginary modes and those under 50 cm⁻¹ raised to that, which understates the entropy of what is loosely bound.", "°C": [200, 300, 400], "forward": {"rev-vdW-DF2_zero_point_change_to_the_top_eV": -0.12, "rev-vdW-DF2_prefactor_over_the_top_at_300_°C_per_s": "1.9e+14", "log10_rate_constant_per_s": {"rev-vdW-DF2": [-10.5, -6.0, -2.9], "r²SCAN+rVV10": [-11.9, -7.2, -3.9], "optB88-vdW": [-11.2, -6.7, -3.4], "RPBE": [-8.5, -4.4, -1.5], "range": [3.4, 2.8, 2.4], "range_without_RPBE": [1.4, 1.2, 1.0]}}, "backward": {"rev-vdW-DF2_zero_point_change_to_the_top_eV": 0.04, "rev-vdW-DF2_prefactor_over_the_top_at_300_°C_per_s": "2.1e+13", "log10_rate_constant_per_s": {"rev-vdW-DF2": [9.0, 9.8, 10.4], "r²SCAN+rVV10": [9.0, 9.8, 10.4], "optB88-vdW": [9.3, 10.1, 10.6], "RPBE": [11.1, 11.6, 11.9], "range": [2.1, 1.8, 1.5], "range_without_RPBE": [0.3, 0.3, 0.2]}}}, "in_rev-vdW-DF2": {"apart": {"Mo(NH2)F*": "Mo to 4 Mo; F to 1 Mo; N to 1 Mo", "Mo(HF)(NH)*": "Mo to 4 Mo; N to 2 Mo"}, "along_the_path": {"before": {"eV_against_the_top_on_the_structures_mesh": -2.22, "parting_N3–H5_Å": 1.03, "forming_F2–H5_Å": 3.54, "bonded": "Mo to 4 Mo; N to 1 Mo"}, "top": {"eV_against_the_top_on_the_structures_mesh": 0.0, "parting_N3–H5_Å": 2.68, "forming_F2–H5_Å": 0.95, "bonded": "Mo to 4 Mo; N to 1 Mo"}, "after": {"eV_against_the_top_on_the_structures_mesh": -0.35, "parting_N3–H5_Å": 3.88, "forming_F2–H5_Å": 1.02, "bonded": "Mo to 3 Mo; N to 1 Mo"}}, "at_the_top": {"bonds_to_the_slab_Å": {"Mo1–Mo(s)": [2.32, 2.63, 2.86, 3.24], "N3–Mo(s)": [2.04]}, "own_bonds_Å": {"Mo1–F2": 2.37, "Mo1–N3": 1.93, "N3–H4": 1.03, "F2–H5": 0.95}, "bader_charge_e": -0.24, "bader_charges_e": {"Mo1": 0.64, "F2": -0.73, "N3": -1.2, "H4": 0.35, "H5": 0.7}, "work_function_eV": {"clean": 4.15, "with_it": 3.75}, "d_band_centre_of_the_bonded_atoms_when_clean_eV": -0.3, "largest_move_of_a_slab_atom_Å": 0.2, "wavenumbers_cm-1": "187i 53 75 104 128 181 213 232 420 462 509 628 760 3327 3589", "structure_Å": "Mo1 0.00 0.00 1.49; F2 -0.86 -0.74 3.57; N3 -0.80 1.72 1.85; H4 -0.57 2.39 2.59; H5 -1.68 -0.29 3.38; Mo(s) -1.23 -0.84 -0.29; Mo(s) 1.77 2.06 -0.27; Mo(s) -1.09 2.09 -0.14; Mo(s) 1.84 -0.79 -0.22"}}, "run_times": ["a search for a fragment's poses with the learned potential PET-MAD (113 atoms): 716 s on 16 vCPUs (Intel Xeon).", "a search for a step's saddles with the learned potential PET-MAD (113 atoms): 2,661 s on 16 vCPUs (Intel Xeon).", "rev-vdW-DF2 search for a saddle and its ends in our DFT code, with the learned potential PET-MAD choosing the steps, 2 runs (113 atoms): 1,663 to 2,420 s each on 16 vCPUs (Intel Xeon).", "rev-vdW-DF2 relaxation of a slab in our DFT code (108 atoms): 56 s on 16 vCPUs (AMD EPYC).", "rev-vdW-DF2 single point on a slab in our DFT code, with a search for lower electronic states, 3 runs (108 to 113 atoms): 31 to 1,487 s each on 16 vCPUs (AMD EPYC, Intel Xeon).", "r²SCAN+rVV10 single point on a slab in our DFT code, with a search for lower electronic states, 2 runs (108 to 113 atoms): 227 to 283 s each on 16 vCPUs (AMD EPYC, Intel Xeon).", "optB88-vdW single point on a slab in our DFT code, with a search for lower electronic states, 2 runs (108 to 113 atoms): 95 to 152 s each on 16 vCPUs (Intel Xeon).", "RPBE single point on a slab in our DFT code, with a search for lower electronic states, 2 runs (108 to 113 atoms): 105 to 122 s each on 16 vCPUs (Intel Xeon).", "searches for saddles and their ends with a learned potential, and not DFT (113 atoms): 38 s on one shared H100.", "rev-vdW-DF2 force constants of an adsorbate by finite differences in our DFT code (113 atoms): 582 s on 16 vCPUs (AMD EPYC)."]}